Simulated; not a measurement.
{"formula": "CuScHfS4", "space_group": "Imma", "property": "point defect", "of": {"defect": "Zr on Sc's site"}, "method": {"name": "HSE06 supercell at one k-point, with the atoms held where r²SCAN left them after a search in PBEsol, and corrected for its size", "program": "VASP 6.6.1, with our DFT code for the band gap and the permittivities, and pydefect 0.10.1 for the correction"}, "notes": ["Only the nearest neighbours are listed, so longer bonds may be left out.", "A shallow level's depth isn't the hybrid's own, since the model takes its mass and permittivity from the study in r²SCAN.", "The remaining notes are on the crystal's structure and ground state.", "r²SCAN puts Cu's and Ag's filled d levels too high, so such a compound's gap is typically 0.6 to 1.1 eV too narrow, and can close."], "caution": "Some of these results are doubtful; see the notes after them.", "values": {"host_band_gap_eV": 0.9, "stable_charges": [1, 0], "further_charges_may_be_stable": true, "transition_levels": [{"charges": "+1/0", "above_valence_band_eV": 0.9, "below_conduction_band_eV": 0.0, "kind": "shallow donor"}]}, "structure": {"cell": {"a": 7.343, "b": 7.343, "c": 10.401}, "sites": [["Cu", "4e", 0, 0.25, 0.6202], ["Sc", "4a", 0, 0, 0], ["Hf", "4c", 0.25, 0.25, 0.25], ["S", "8h", 0, 0.0076, 0.2493], ["S", "8i", 0.2442, 0.25, 0.0066]], "relaxed_in": "r²SCAN", "starting_structure": "a calculated one from the Alexandria database"}, "ground_state": {"method": "r²SCAN", "program": "our DFT code", "energy_above_hull_meV_per_atom": 0, "magnetic_order": "none"}, "notes_on_the_results": {"notes": ["Charges from +1 to −1 were calculated, in a supercell of 56 atoms whose images lie 10.4 Å apart. There, at one mean-value k-point, away from Γ, VASP relaxed ten defect structures with PBEsol, and then, with r²SCAN, the best at each charge that the defect held. A relaxation stops, often at its first step in the second functional, once it is predicted to gain under 4 meV more in the first or 8 meV in the second, and that gain is counted. One that runs out of steps may have up to 50 meV left. The size correction (after Kumagai and Oba) uses a static permittivity of 18 to 27 by axis, from our DFT code's perturbation theory with r²SCAN. That functional gives this crystal a direct gap of only 0.18 eV, so the permittivity is a rough one, from a coarse k-mesh that avoids the points of high symmetry.", "VASP then ran HSE06 on two of the defect's structures and on the perfect cell, with the atoms held. Those are the states that were stable in r²SCAN or might become so, with any other spin that lay lowest in PBEsol but that neither of the two could hold, and the hybrid hasn't tested any other charge. The valence-band top is the perfect cell's highest level, moved by r²SCAN's step from its k-point to the true top, and the gap of 0.9 eV is HSE06's by our DFT code. These values leave out spin–orbit coupling, which hardly changes the ground state's gap.", "As the Fermi level rises through the gap, the defect's charge goes from +1 to 0. (+1/0) is shallow: no deeper state of its electron was found, and a hydrogen-like model with a calculated band mass of 0.22 free-electron masses binds it by under 0.01 eV. No negative state was found to be stable in the gap.", "Counting from the valence-band top, the study from r²SCAN's energies, in the same gap, has (+1/0) shallow, under 0.01 eV from the conduction-band bottom by a hydrogen-like model.", "At a charge of +1, it has 6 S at 2.56 to 2.58 Å, where Sc had 6 S at 2.57 to 2.59 Å.", "Where Zr has a partly filled d or f shell, its levels are less sure, since its structures and spins come from semilocal functionals, and a hybrid too can misplace such a shell. At a charge of −1 the extra electrons spread widely from each of the search's usual starting structures that settled in PBEsol, whose conduction band lies too low. So four distorted starting structures were relaxed again at a k-point where that band lies 0.60 eV higher. None gave a settled structure with those electrons localised in the gap. A DX centre isn't ruled out."], "on_the_method": {"known_error": "Twenty donors' levels were 0.13 eV from measured ones on average, but the eight deeper than 0.1 eV were 0.3 off and the worst 1.2."}}, "run_times": {"this_property": ["Our DFT code, r²SCAN single point (14 atoms, 3×3×3 k-mesh): 8 s on 4 vCPUs (Intel Xeon).", "Our DFT code, HSE06 single point, 2 runs (14 atoms, 4×4×4 k-mesh): 56 to 70 s each on 16 vCPUs (Intel Xeon).", "Our DFT code, HSE06 single point with band energies (14 atoms, 4×4×4 k-mesh, bands at 4 k-points): 2.4 min on 16 vCPUs (Intel Xeon).", "Our DFT code, r²SCAN single point with band energies (14 atoms, 4×4×4 k-mesh, bands at 4 k-points): 14 s on 4 vCPUs (Intel Xeon).", "Our DFT code, r²SCAN DFPT permittivity and Born charges with their ground state (14 atoms, 3×3×3 k-mesh): 2.5 min on 16 vCPUs (Intel Xeon).", "Our DFT code, r²SCAN DFPT Γ-point phonons with their ground state (14 atoms, 3×3×3 k-mesh): 11 min on 16 vCPUs (Intel Xeon).", "pydefect, finite-size charge corrections, 10 runs: 1 to 2 s each on 4 vCPUs (AMD EPYC), summing to 17 s.", "Its runs, timed or not, include those on the perfect crystal, and the semilocal search for the defect's structures."]}}